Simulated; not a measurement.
{"formula": "NiCuSn2", "space_group": "Pmma", "property": "electric field gradients and quadrupole couplings", "method": {"name": "r²SCAN", "program": "our DFT code", "known_error": "In our tests on 74 crystals, 83 quadrupole couplings of various elements lay typically 10% from the measured ones, and within 25% four times in five, though small ones can be far off."}, "notes": ["The gradients are for atoms at rest. Vzz is the tensor's principal value of largest size. A coupling is the size of eQVzz/h, for the isotope's tabulated quadrupole moment Q (Stone, IAEA, INDC(NDS)-0833, 2021). A site's number counts its element's sites in the structure's order.", "Spin–orbit coupling is left out, which can move the gradients at and beside Sn. In our tests it moved some heavy elements' by next to nothing, and Bi's in Bi₂Se₃ by over half.", "The gradient at Ni is less sure than the known error says. In our repeats of gradients over 0.3 × 10²¹ V/m² that passed our other checks, our DFT code's and VASP's sizes differed by over a quarter at 17 of 48 sites of Ni and 12 of 44 of Ir, against 4% of all others.", "The remaining notes are on the crystal's structure and ground state.", "r²SCAN puts grey tin, the reference for Sn, about 0.1 eV per atom too far below white tin, the metal (against the real difference in Mehl et al., arXiv:2010.07168). So a metal's formation energy can be about 0.1 eV too high for each Sn atom, as our fit to measured intermetallics also finds, with a wide scatter. That changes its energy above the hull only where elemental Sn is a competing phase."], "caution": "Some of these results are doubtful; see the notes after them.", "values": {"sites": {"Ni": {"Vzz_1e21_V_per_m2": -2.18, "asymmetry": 0.04, "isotope": "61Ni", "quadrupole_coupling_size_MHz": 8.56, "highest_NQR_line_MHz": 4.28}, "Cu": {"Vzz_1e21_V_per_m2": 3.88, "asymmetry": 0.42, "Vzz_axis": "at 76° to its shortest bond (to Cu)", "isotope": "63Cu", "quadrupole_coupling_size_MHz": 20.6, "highest_NQR_line_MHz": 10.6}, "Sn1": {"Vzz_1e21_V_per_m2": -12.2, "asymmetry": 0.67}, "Sn2": {"Vzz_1e21_V_per_m2": 14.4, "asymmetry": 0.03}}}, "structure": {"cell": {"a": 5.024, "b": 3.993, "c": 7.237}, "sites": [["Ni", "2e", 0.25, 0, 0.1535], ["Cu", "2b", 0, 0.5, 0], ["Sn", "2e", 0.25, 0, 0.7909], ["Sn", "2f", 0.25, 0.5, 0.3749]], "relaxed_in": "r²SCAN", "starting_structure": "a calculated one from the Alexandria database"}, "ground_state": {"method": "r²SCAN", "program": "our DFT code", "energy_above_hull_meV_per_atom": 97, "magnetic_order": "none"}, "notes_on_the_results": {"notes": ["By Löwdin's projections, Cu's d orbitals hold 9.75 electrons, and dxy + dx²−y² − (dxz + dyz)/2 − dz² is −0.01, with z along the axis of Vzz. These counts move charge from anions to cations, so they compare only between sites with like neighbours, and to about 0.03 electron. A positive imbalance makes Vzz more positive, but uneven p orbitals, which aren't counted, often outweigh it.", "At Ni, Sn1 and Sn2, a coarser mesh of k-points may change the gradient by up to a quarter, or by 0.04 × 10²¹ V/m² where it is small.", "The remaining notes are on the crystal's structure and ground state.", "Another structure of this formula, one built by analogy with a form of NiAuSn₂, in space group P-3m1, lies 86 meV per atom below the crystal."]}, "run_times": {"this_property": ["Our DFT code, r²SCAN single point with electric field gradients, 2 runs (8 atoms): 22 s (1,296 k-points) and 40 s (2,640 k-points) on 16 vCPUs (Intel Xeon).", "Our DFT code, r²SCAN single point (8 atoms, 630 k-points): 57 s on 4 vCPUs (Intel Xeon).", "Together these used 20 vCPU-minutes."]}}